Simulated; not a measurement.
{"property": "hyperfine couplings of a paramagnetic defect, as ESR and ENDOR would see them", "host": "bixbyite In₂O₃", "formula": "In2O3", "defect": "an interstitial F", "symbol": "F_i", "charge": 0, "spin_S": "1/2", "method": "Every coupling is calculated by DFT, and not measured, in the plane-wave PAW program VASP 6.6.1 (a patched build), with the tensors as in Szász, Hornos, Marsman and Gali (Phys. Rev. B 88, 075202). Each is under its method's name: the screened hybrid HSE06; DD-PBE0, an unscreened hybrid with a share of 1/ε∞ = 0.232 of exact exchange (with ε∞ from r²SCAN in our DFT code); the meta-GGA r²SCAN; or the GGA PBEsol. With less exact exchange a trapped carrier tends to spread further. The cell has 160 sites, on r²SCAN's lattice from our DFT code, with the Γ point alone, a cutoff of 400 eV and the PAW files F, In_d and O. The starting structure and the spin came from an earlier search over sites, shapes and spins, in r²SCAN and HSE06 in our DFT code. HSE06 relaxed it at that spin, aiming at forces under 0.05 eV/Å. Each method was then made self-consistent at that one structure and spin, from HSE06's orbitals. The contact term includes VASP's perturbative term for the core's polarisation at F and O, which VASP finds with a GGA's potential in every method. It leaves out the frozen core's polarisation at In. The calculation is scalar-relativistic, with no spin–orbit coupling, and so has no g shift and no orbital term. It has no vibrations either. Nuclear spins, moments and abundances are from EasySpin's table, after Stone (IAEA INDC(NDS)-0658 and 0650).", "lab_check": "For nuclei other than transition-metal guests' own, the method passed its check against 73 measured couplings of 45 centres: HSE06's median error in a coupling's size was 7%, with 65 within 30%. DD-PBE0's was 7%, r²SCAN's 10% and PBEsol's 19%. HSE06's median error in 16 measured quadrupole couplings' sizes was 8%, and 58 of 71 centres had the point group of their source's model. Signs weren't checked, and many of the measured values were read from abstracts or from others' tables. Another 8 measured centres have no finished calculation.", "known_error": "In tests in HSE06 on a few centres, the largest coupling of the atom with the most spin changed by up to 7% in a cell twice as large (5 centres, in SiC, AlN, Si₃N₄ and HfO₂), by up to 3% with a higher cutoff and finer grids (9 centres), and by under 1% when relaxed further (10). In the first two of those tests, weaker couplings changed by up to 11% and 6%. All of those were at the Γ point. For five more centres in smaller cells of InGaZnO₄, In₂O₃ and ZnO, three of them at a mean-value point, the higher cutoff and finer grids changed none by over 4%. In narrower gaps the spin reaches further, and the errors are larger: for Se⁺ in Si, in PBEsol, 512 sites on a mesh changed the nearest Si's coupling by about 20%, and a weaker one by over a factor of two. Each PAW file was tested on a few small radicals or free ions, against all-electron X2C in PySCF in the same functional, with the coupling's operator by our own code. Each isotope below has VASP's error in a for the worst test with s-like spin, and for the worst with pure p or d spin, whose a comes from polarisation alone, where there was such a test. Those errors are percentages of the all-electron HSE06 value, and a positive one lies on the side away from zero. With p or d spin, much of r²SCAN's and PBEsol's difference from HSE06 in a is this error in the core's treatment, so b and the atoms' spins compare the functionals more fairly. The field gradients weren't tested in that way. Quadrupole couplings of B, Zn, Ga, Ge and In may be somewhat off. Searching 61 defects again, with three times the random moves, found a lower state at 7 of their 183 stable charges (4%).", "definitions": "Couplings are for H = S·A·I, with the state's whole spin S, and include the sign of the isotope's magnetic moment. The isotropic part a is the contact term. The axial part b is half of the dipolar principal value of largest size, so an axial tensor has a + 2b along its axis and a − b across it. At g = 2, 28.0 MHz splits a line by 1 mT. Vzz is the electric field gradient's principal value of largest size, and η is |Vxx − Vyy|/|Vzz|. In the methods other than HSE06, b and Vzz are from the principal values whose axes lie nearest to HSE06's. An atom's spin is the net spin, in electrons, of all the space that is nearer to it than to any other atom, so a vacancy's is shared among its neighbours. The parts by angular momentum are those within its PAW sphere, which misses much of a diffuse orbital and can take in some of a neighbour's. Places are in Å from the defect's middle. They and the axes are in the Cartesian frame of the primitive cell below. A small v is a vacancy.", "structure_in_HSE06": {"in_words": "One F lies between the sites, with 3 In at 2.12 to 2.62 Å and 5 O at 2.26 to 2.75 Å. Of the host's other atoms, these have drawn apart: O–In from 2.21 to 3.16 Å.", "atoms_as_element_x_y_z_spin": ["F 0.00 0.00 0.00 0.07", "In 0.61 1.70 -1.12 0.00", "In 0.30 -1.42 1.61 0.00", "O 1.92 -0.03 1.19 0.86", "O -0.85 0.69 -2.26 0.00", "O -1.28 -2.22 0.24 0.00", "In -2.09 -0.93 -1.28 0.00", "O -0.74 0.20 2.60 0.00", "O -0.83 2.62 0.12 0.00", "O 1.94 0.21 -2.05 0.00", "O 1.56 -2.54 0.16 0.00", "In -2.11 1.55 1.55 0.00"]}, "spin_on_all_atoms_by_element": {"HSE06": {"F": 0.07, "In": -0.02, "O": 0.94}, "DD-PBE0": {"F": 0.07, "In": -0.02, "O": 0.94}, "r²SCAN": {"F": 0.09, "In": -0.02, "O": 0.93}, "PBEsol": {"F": 0.1, "In": -0.01, "O": 0.91}}, "isotopes": {"¹⁹F": {"I": "1/2", "γ/2π_MHz/T": 40.078, "natural_abundance_percent": 100.0, "tests_on_radicals": {"with s-like spin": {"all_electron_a_in_HSE06_MHz": 999, "VASP's_error_percent": {"HSE06": -1, "r²SCAN": 7, "PBEsol": 0}}, "with pure p spin": {"all_electron_a_in_HSE06_MHz": 153, "VASP's_error_percent": {"HSE06": 32, "r²SCAN": 205, "PBEsol": 59}}, "VASP's_error_in_b_in_HSE06_percent": 1}}, "¹⁷O": {"I": "5/2", "γ/2π_MHz/T": -5.774, "Q_barn": -0.0256, "natural_abundance_percent": 0.038, "tests_on_radicals": {"with s-like spin": {"all_electron_a_in_HSE06_MHz": -275, "VASP's_error_percent": {"HSE06": 3, "r²SCAN": 15, "PBEsol": 6}}, "with pure p spin": {"all_electron_a_in_HSE06_MHz": -58.8, "VASP's_error_percent": {"HSE06": 5, "r²SCAN": 69, "PBEsol": 19}}, "VASP's_error_in_b_in_HSE06_percent": 2}}, "¹¹⁵In": {"I": "9/2", "γ/2π_MHz/T": 9.386, "Q_barn": 0.77, "natural_abundance_percent": 95.71, "tests_on_radicals": {"with s-like spin": {"all_electron_a_in_HSE06_MHz": 3007, "VASP's_error_percent": {"HSE06": -3, "r²SCAN": 0, "PBEsol": 1}}, "with pure p spin": {"all_electron_a_in_HSE06_MHz": -489, "VASP's_error_percent": {"HSE06": -3, "r²SCAN": 2, "PBEsol": -2}}, "VASP's_error_in_b_in_HSE06_percent": 0}}}, "about_the_shells": "No symmetry was imposed on the runs. The approximate point group has those of the crystal's operations that keep the nearby atoms within 0.07 Å (0.2 Å in a flexible network, if its bonds match), and the main spins and their couplings within 15%, in HSE06 or on a mesh if one was run. Spins and tensors are averaged over it, since the supercell and its k-point often have less symmetry than the defect. Where they split like nuclei by more than that, the group found is too low. A shell is the nuclei of one element that lie about as far from the defect's middle and whose principal values match within about 5% of the largest, by symmetry or by chance. Its values are their mean, and its place, neighbours and axis are those of one of them. Only the defect's own atoms, those with the most spin and the most strongly coupled are given, and none that lies nearly as close to the defect's image in the next cell. The values are for one frozen structure, whose spin can be gathered on fewer atoms than ESR finds. A real centre that hops or tunnels between like distortions shows their average, and one on another of the host's sites may differ.", "approximate_point_group": "C1", "shells": [{"nucleus": "¹⁹F", "count": 1, "role": "the defect's own", "place_Å": "0.00 0.00 0.00", "from_the_nearest_atom_with_the_most_spin_Å": 2.26, "neighbours": "2 In at 2.12 to 2.17 Å and 1 O at 2.26 Å", "spin_on_each_atom": {"HSE06": 0.072, "DD-PBE0": 0.074, "r²SCAN": 0.085, "PBEsol": 0.103}, "spin_in_its_sphere_in_HSE06": {"s": 0.002, "p": 0.071}, "isotropic_a_MHz": {"HSE06": 153, "DD-PBE0": 148, "r²SCAN": 160, "PBEsol": 70.1}, "core's_part_of_a_in_HSE06_MHz": -105, "axial_b_MHz": {"HSE06": 152, "DD-PBE0": 155, "r²SCAN": 174, "PBEsol": 197}, "principal_values_in_HSE06_MHz": [456, 1.7, 0.02], "axis_of_b_in_HSE06": "0.87 0.08 0.49"}, {"nucleus": "¹⁷O", "count": 1, "role": "the one with the most spin in HSE06", "place_Å": "1.92 -0.03 1.19", "neighbours": "3 In at 2.11 to 2.27 Å and 1 F at 2.26 Å", "spin_on_each_atom": {"HSE06": 0.859, "DD-PBE0": 0.853, "r²SCAN": 0.793, "PBEsol": 0.668}, "spin_in_its_sphere_in_HSE06": {"s": 0.013, "p": 0.701}, "isotropic_a_MHz": {"HSE06": -51.2, "DD-PBE0": -49.5, "r²SCAN": -99.8, "PBEsol": -28.5}, "core's_part_of_a_in_HSE06_MHz": 112, "axial_b_MHz": {"HSE06": -130, "DD-PBE0": -129, "r²SCAN": -121, "PBEsol": -100}, "principal_values_in_HSE06_MHz": [-310, 78.6, 78.0], "axis_of_b_in_HSE06": "0.74 -0.32 0.59", "quadrupole_coupling_eQVzz/h_MHz": {"HSE06": -13.3, "DD-PBE0": -13.2, "r²SCAN": -12.0, "PBEsol": -9.01}, "η_in_HSE06": 0.12}, {"nucleus": "¹¹⁵In", "count": 1, "place_Å": "3.05 1.70 1.59", "from_the_nearest_atom_with_the_most_spin_Å": 2.11, "neighbours": "6 O at 2.10 to 2.23 Å", "spin_on_each_atom": {"HSE06": -0.005, "DD-PBE0": -0.005, "r²SCAN": -0.005, "PBEsol": -0.003}, "spin_in_its_sphere_in_HSE06": {"s": -0.005, "p": -0.006, "d": 0.001}, "isotropic_a_MHz": {"HSE06": -117, "DD-PBE0": -115, "r²SCAN": -124, "PBEsol": -121}, "axial_b_MHz": {"HSE06": -1.18, "DD-PBE0": -1.15, "r²SCAN": -1.48, "PBEsol": -0.88}, "principal_values_in_HSE06_MHz": [-119, -116, -114], "quadrupole_coupling_eQVzz/h_MHz": {"HSE06": 145, "DD-PBE0": 144, "r²SCAN": 137, "PBEsol": 140}, "η_in_HSE06": 0.71}, {"nucleus": "¹¹⁵In", "count": 1, "place_Å": "0.30 -1.42 1.61", "from_the_nearest_atom_with_the_most_spin_Å": 2.17, "neighbours": "6 O at 2.16 to 2.26 Å and 1 F at 2.17 Å", "spin_on_each_atom": {"HSE06": -0.004, "DD-PBE0": -0.004, "r²SCAN": -0.004, "PBEsol": -0.003}, "spin_in_its_sphere_in_HSE06": {"s": -0.003, "p": -0.004}, "isotropic_a_MHz": {"HSE06": -67.1, "DD-PBE0": -66.2, "r²SCAN": -68.6, "PBEsol": -74.8}, "axial_b_MHz": {"HSE06": -1.15, "DD-PBE0": -1.1, "r²SCAN": -1.15, "PBEsol": -0.81}, "principal_values_in_HSE06_MHz": [-69.4, -67.0, -65.0], "quadrupole_coupling_eQVzz/h_MHz": {"HSE06": -105, "DD-PBE0": -105, "r²SCAN": -102, "PBEsol": -107}, "η_in_HSE06": 0.56}, {"nucleus": "¹¹⁵In", "count": 1, "place_Å": "2.94 -0.98 -0.60", "from_the_nearest_atom_with_the_most_spin_Å": 2.27, "neighbours": "6 O at 2.12 to 2.27 Å", "spin_on_each_atom": {"HSE06": -0.004, "DD-PBE0": -0.004, "r²SCAN": -0.004, "PBEsol": -0.003}, "spin_in_its_sphere_in_HSE06": {"s": -0.003, "p": -0.004}, "isotropic_a_MHz": {"HSE06": -59.5, "DD-PBE0": -58.6, "r²SCAN": -62.7, "PBEsol": -72.8}, "axial_b_MHz": {"HSE06": -2.03, "DD-PBE0": -1.98, "r²SCAN": -2.04, "PBEsol": -1.78}, "principal_values_in_HSE06_MHz": [-63.6, -57.7, -57.3], "axis_of_b_in_HSE06": "-0.49 0.46 0.74", "quadrupole_coupling_eQVzz/h_MHz": {"HSE06": 124, "DD-PBE0": 124, "r²SCAN": 121, "PBEsol": 127}, "η_in_HSE06": 0.67}, {"nucleus": "¹⁷O", "count": 1, "place_Å": "3.93 0.15 2.93", "from_the_nearest_atom_with_the_most_spin_Å": 2.67, "neighbours": "4 In at 2.14 to 2.23 Å", "spin_on_each_atom": {"HSE06": 0.059, "DD-PBE0": 0.061, "r²SCAN": 0.084, "PBEsol": 0.117}, "spin_in_its_sphere_in_HSE06": {"s": 0.002, "p": 0.055}, "isotropic_a_MHz": {"HSE06": -11.2, "DD-PBE0": -10.9, "r²SCAN": -15.0, "PBEsol": -7.53}, "core's_part_of_a_in_HSE06_MHz": 9.07, "axial_b_MHz": {"HSE06": -10.8, "DD-PBE0": -11.1, "r²SCAN": -14.6, "PBEsol": -18.8}, "principal_values_in_HSE06_MHz": [-32.8, -0.55, -0.42], "axis_of_b_in_HSE06": "0.77 0.06 0.64", "quadrupole_coupling_eQVzz/h_MHz": {"HSE06": 1.02, "DD-PBE0": 0.98, "r²SCAN": 0.56, "PBEsol": 0.07}, "η_in_HSE06": 0.88}, {"nucleus": "¹¹⁵In", "count": 1, "place_Å": "5.13 1.56 4.14", "from_the_nearest_atom_with_the_most_spin_Å": 4.64, "neighbours": "6 O at 2.11 to 2.24 Å", "spin_on_each_atom": {"HSE06": 0.0, "DD-PBE0": 0.0, "r²SCAN": 0.001, "PBEsol": 0.002}, "spin_in_its_sphere_in_HSE06": {"s": -0.001, "d": 0.001}, "isotropic_a_MHz": {"HSE06": -20.4, "DD-PBE0": -20.2, "r²SCAN": -29.8, "PBEsol": -35.4}, "axial_b_MHz": {"HSE06": 1.22, "DD-PBE0": 1.29, "r²SCAN": 1.67, "PBEsol": 2.32}, "principal_values_in_HSE06_MHz": [-21.7, -21.6, -18.0], "axis_of_b_in_HSE06": "0.54 0.70 0.48", "quadrupole_coupling_eQVzz/h_MHz": {"HSE06": 113, "DD-PBE0": 113, "r²SCAN": 107, "PBEsol": 106}, "η_in_HSE06": 0.89}, {"nucleus": "¹¹⁵In", "count": 1, "place_Å": "0.61 1.70 -1.12", "from_the_nearest_atom_with_the_most_spin_Å": 3.16, "neighbours": "5 O at 2.11 to 2.21 Å and 1 F at 2.12 Å", "spin_on_each_atom": {"HSE06": -0.002, "DD-PBE0": -0.002, "r²SCAN": -0.002, "PBEsol": -0.001}, "spin_in_its_sphere_in_HSE06": {"s": -0.001, "p": -0.001}, "isotropic_a_MHz": {"HSE06": -12.0, "DD-PBE0": -11.7, "r²SCAN": -10.1, "PBEsol": -7.22}, "axial_b_MHz": {"HSE06": -0.24, "DD-PBE0": -0.25, "r²SCAN": -0.31, "PBEsol": -0.29}, "principal_values_in_HSE06_MHz": [-12.5, -12.0, -11.6], "axis_of_b_in_HSE06": "0.07 -0.68 0.73", "quadrupole_coupling_eQVzz/h_MHz": {"HSE06": 227, "DD-PBE0": 227, "r²SCAN": 217, "PBEsol": 221}, "η_in_HSE06": 0.02}], "agreement_between_methods": {"about": "Each is against HSE06. The overlap is 1 − Σ|s − s′|/Σ(|s| + |s′|) over all atoms, and is 1 where their spins are the same. The counts and the mean are over the shells above that have a principal value of 5 MHz or more in HSE06, and the mean is of the changes' sizes, in the principal value whose axis lies nearest to that of HSE06's largest. DD-PBE0 has nearly HSE06's share of exact exchange in this host, so their agreement is little test.", "DD-PBE0": {"overlap_of_the_atoms'_spins": 0.99, "shells_with_the_same_sign_of_a": "8 of 8", "same_strongest_shell": true, "mean_change_in_the_largest_principal_value_percent": 1}, "r²SCAN": {"overlap_of_the_atoms'_spins": 0.94, "shells_with_the_same_sign_of_a": "8 of 8", "same_strongest_shell": true, "mean_change_in_the_largest_principal_value_percent": 16}, "PBEsol": {"overlap_of_the_atoms'_spins": 0.82, "shells_with_the_same_sign_of_a": "8 of 8", "same_strongest_shell": true, "mean_change_in_the_largest_principal_value_percent": 27}}, "host_crystal": {"space_group": "Ia-3", "primitive_cell_Å": ["5.0785 5.0785 5.0785", "5.0785 -5.0785 -5.0785", "-5.0785 5.0785 -5.0785"], "supercell_matrix": [[-1, 1, 0], [-1, -1, -2], [-1, -2, -1]], "nearest_image_Å": 14.4}, "run_times": ["a rough start in PBEsol or PBEsol+U, an HSE06 relaxation, and the couplings in HSE06 and then in the three other methods, in VASP (161 atoms): 5,280 s on 32 vCPUs (AMD EPYC)."]}